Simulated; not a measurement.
{"material": "amorphous La₅₈Zr₄₂ oxide", "nominal_atomic_percent": {"La": 21.4, "O": 63.1, "Zr": 15.5}, "how_its_cells_were_made": "The learned potential PET-MAD-S 1.6 cooled 6 melts of about 102 atoms (starting temperature 4000 to 4500 K) at 87 to 99 K/ps, with its pressure corrected to DFT's, to 45% of their starting temperature, and then to 300 K in a few ps. VASP, in r²SCAN+rVV10 without spin, then relaxed each glass's atoms and volume at 0 K. Springs kept the hot anions from pairing. So fast a quench leaves more disorder than a real glass has, and the composition may really crystallise or unmix.", "cell": "Number 1 of 6. One cell's values scatter about the glass's.", "atoms_in_the_cell": {"La": 22, "O": 65, "Zr": 16}, "structure": {"method": "A learned potential's quench, last relaxed in r²SCAN+rVV10 by our DFT code.", "cubic_cell_side_angstrom": 11.592, "positions_angstrom": {"La": [[5.91, 2.42, 0.42], [8.86, 6.64, 1.76], [11.14, 9.93, 8.39], [7.91, 10.47, 2.71], [9.98, 2.37, 2.67], [0.11, 1.79, 9.44], [5.3, 8.84, 8.81], [2.86, 9.76, 6.61], [9.58, 5.66, 8.71], [4.06, 5.72, 6.2], [7.99, 0.24, 9.28], [11.45, 7.81, 5.08], [9.82, 1.88, 6.38], [2.84, 8.17, 2.98], [0.25, 6.96, 0.47], [5.86, 11.5, 5.97], [8.59, 5.22, 5.28], [1.11, 0.17, 3.88], [10.65, 10.73, 0.47], [6.29, 3.07, 7.66], [1.46, 4.26, 3.17], [2.99, 4.16, 9.24]], "O": [[2.61, 4.04, 6.82], [5.13, 9.01, 6.31], [10.26, 4.34, 1.17], [0.96, 5.63, 8.3], [10.18, 0.51, 8.18], [4.76, 2.17, 5.83], [3.82, 2.15, 8.26], [1.09, 11.56, 11.08], [5.13, 5.0, 8.47], [0.77, 8.6, 10.25], [5.75, 3.43, 2.62], [10.53, 6.04, 6.51], [0.66, 1.9, 2.03], [6.14, 4.82, 5.37], [9.49, 8.17, 8.41], [0.55, 2.62, 7.1], [9.81, 6.79, 10.85], [4.88, 6.47, 1.76], [3.08, 9.75, 9.6], [7.71, 5.27, 3.15], [6.68, 9.31, 10.65], [4.8, 7.18, 10.79], [6.87, 8.2, 2.63], [7.33, 10.03, 7.89], [3.89, 9.15, 1.05], [6.43, 1.82, 9.81], [7.45, 9.98, 4.98], [4.74, 11.15, 8.09], [1.59, 9.34, 4.59], [6.16, 10.55, 1.26], [9.06, 8.98, 0.91], [8.08, 2.5, 1.09], [1.04, 8.98, 1.24], [3.49, 7.36, 7.93], [7.22, 6.93, 0.08], [7.79, 4.44, 10.3], [1.86, 0.29, 8.03], [3.78, 0.16, 11.4], [2.63, 3.73, 1.1], [2.92, 0.14, 5.53], [9.51, 10.15, 10.13], [7.54, 1.19, 6.99], [10.59, 3.82, 9.72], [3.97, 1.6, 1.95], [1.02, 8.45, 7.37], [2.31, 2.34, 4.42], [2.03, 6.24, 1.91], [9.92, 1.45, 10.95], [1.49, 5.89, 5.12], [7.23, 7.08, 8.98], [5.65, 0.62, 3.6], [2.2, 6.13, 10.7], [7.64, 7.39, 5.61], [2.31, 2.21, 10.4], [10.85, 3.89, 4.83], [8.53, 3.92, 7.18], [10.16, 9.54, 6.16], [2.36, 11.19, 1.93], [4.83, 4.38, 11.11], [10.69, 1.01, 4.53], [9.71, 0.11, 2.21], [4.62, 9.71, 3.67], [10.75, 7.06, 3.01], [3.79, 4.45, 3.9], [4.65, 6.99, 4.33]], "Zr": [[1.79, 7.36, 8.92], [2.27, 1.6, 0.78], [2.62, 1.91, 6.58], [0.54, 4.67, 6.41], [2.3, 9.93, 11.5], [8.41, 8.88, 6.74], [6.03, 8.43, 4.59], [4.49, 11.13, 2.17], [3.45, 0.4, 9.35], [3.5, 5.56, 0.59], [8.51, 8.35, 10.39], [5.69, 5.28, 3.36], [6.21, 5.77, 10.15], [9.29, 3.4, 11.27], [5.83, 8.35, 0.72], [4.42, 2.45, 3.84]]}}, "density": {"method": "The volume that VASP's r²SCAN+rVV10 gave after the learned potential's quench.", "known_error": "It was 4% from the measured density (root mean square) in 45 oxide glasses and dense films.", "g_per_cm3": 5.92}, "thermal_conductivity": {"method": "Calculated by the harmonic theory of Allen and Feldman, in r²SCAN+rVV10 without spin, by our plane-wave PAW DFT code. That relaxed the cell's atoms again at its volume, to 0.003 eV/Å, and found its force constants by perturbation theory, at 500 eV and Γ. They were interpolated to 4×4×4 wavevectors, with the long-ranged forces of the Born charges. A mode's diffusivity sums its couplings to the others by the heat flux, and we gave that sum's delta function a Gaussian's standard deviation of 0.91 meV, which is four spacings of the lower half of the modes. The modes have Bose–Einstein statistics, and the structure is frozen at every temperature. Anharmonicity, the long free paths of sound waves, any electrons' heat and a film's interfaces are left out.", "known_error": "It usually reads low, and it failed its check on films. For about 55 bulk oxide glasses at room temperature, it gave a median 0.8 of the measured value, and 0.65 to 1.1 for eight in ten. About a quarter of those were measured as diffusivities, which we multiplied by our own heat capacities. For 19 oxide and nitride films the median was 0.8 too, but that range was 0.5 to 1.6, and it predicted the changes between one laboratory's films no better than assuming none. In–Zn and In–Ga–Zn oxides read 0.45 to 0.75, and no oxide of Hf or Zr could be checked. Other temperatures are nearly unchecked, and the cold values can be much lower still, as Si₃N₄'s was at 100 K.", "at_300_k_w_per_m_k": 0.791, "along_x_y_and_z_at_300_k_w_per_m_k": [0.723, 0.814, 0.836], "by_temperature_w_per_m_k": {"100 K": 0.434, "150 K": 0.582, "200 K": 0.681, "250 K": 0.747, "300 K": 0.791, "400 K": 0.843, "500 K": 0.87, "600 K": 0.886}}, "dielectric_response": {"method": "Perturbation theory in r²SCAN+rVV10 by our DFT code, on a shifted 2×2×2 mesh, with the ions' part from the harmonic modes at Γ. One soft mode can dominate that part in a cell.", "known_error": "These weren't themselves checked against measurements. In 356 oxide cells both constants were a median 2% above those of a method in VASP, whose static constant erred by about 25% against measured oxides. That one was 1.6 to 1.8 times too high for five of nine films with much La or Zr, and only 0.4 to 0.6 of the four highest measured constants, those of Nb₂O₅, SrTa₂O₆, LaLuO₃ and a bismuth borate.", "electronic_dielectric_constant": 4.39, "static_dielectric_constant": 25.3, "mean_born_charges_e": {"La": 4.18, "O": -2.61, "Zr": 4.85}}, "run_times": ["r²SCAN+rVV10 relaxation, perturbation theory with a field and Allen–Feldman sums in our DFT code (103 atoms): 692 s on 16 vCPUs (AMD EPYC)."]}